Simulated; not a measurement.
{"what": "The passage of one Na atom through monolayer 1H-MoSe₂ with two neighbouring empty Se columns.", "series": ["Metals through monolayer 1H-MoSe₂ with two neighbouring empty Se columns (the metal changes)", "Na through openings in monolayer 1H-MoSe₂ (the opening changes)"], "method": "Plane-wave PAW DFT in our DFT code, with a smooth cutoff about 450 eV, Gaussian smearing of 0.01 eV, a dipole correction and a search for lower electronic states at each minimum and top. Structures, and every value that names no other method, are from r²SCAN+rVV10 on Γ alone, at its own lattice constant. The values of HSE06+rVV10, rev-vdW-DF2, RPBE are single points at those structures, and not their own minima or saddles. HSE06's rVV10 has our DFT code's own fitted damping. RPBE has no dispersion. Each value under energies includes the change that r²SCAN+rVV10 gave on a Γ-centred 3×3 k-mesh. The periodic cell is neutral, with one guest, and the sheet free-standing, with no substrate, metal film or field. Energies are static, with no zero-point or thermal terms, and with collinear spin and no spin–orbit coupling.", "search": "The learned potential PET-MAD-S 1.6 proposed the structures: it dropped the atom on up to ten spots of each face (or of one, where they're alike) and put it at 16 random places in the sheet, all within 3.1 Å of the defect's middle, and relaxed 14 ways through, of which 2 had their minima relaxed in DFT. The minima and tops given here were then relaxed in r²SCAN+rVV10, with every atom free and the cell fixed, the tops by a climbing elastic band. The atom was also dropped into the widest channel in r²SCAN+rVV10 itself. The path is the lowest over all those hops, which may be joined through copies by symmetry. Hops that looked far lower than the highest weren't climbed. No path was tried on which the atom stays behind in place of one of the sheet's, so a lower route may exist. The landings and the path were chosen on the coarser k-mesh. In choosing the deepest minimum, one more within 0.15 eV of the lowest was also compared on the finer one.", "lab_check": "The barriers are unchecked, as we found no measured one for a metal's passage through a known opening. Against related measurements, mostly on supported sheets or bulk crystals, r²SCAN+rVV10 missed two of our marks. Taking a top under the free atom's energy plus 0.3 eV as passable, it gave 4 of 5 reported outcomes (3 of them inferred with DFT's help), but not the only one that was blocked, Au at bilayer silica. For K on graphene it gave a binding 46% (0.46 eV) stronger, and a height just over 7% lower, than those on graphite, against marks of 25% and 7%. It met our marks on 6 bond lengths in graphene's holes (1.2% off on average; 4 are EXAFS fits of N-doped carbon powders) and on adatoms' sites and magnetism (5 of 6 right, but not Co's site).", "known_errors": "The search can miss a lower path or minimum. A second one, with other random starts and twice the effort, moved 5 of 58 random cases' barriers by over 0.1 eV: one down by 0.4 eV (53%), and four up by 8 to 14%. Another learned potential led DFT to a barrier over 0.1 eV lower in 2 of 27 (by 4 to 5%), and to such a deeper minimum in 1 of 28 (by 7% of its binding). Cells about twice as large moved 10 barriers by 0.05 eV on average (1.5% of their mean, but 45% of the smallest), and their binding energies by up to 7%, though the cases that depend most on the k-mesh weren't among them. In 4 cases VASP, on the same structures, differed by up to 0.02 eV in the barrier (at most 8%) and up to 0.13 eV in the binding energy (29% of that one).", "definitions": "A minimum counts if the guest has pulled none of the sheet's atoms from its place and lies within 3.9 Å of the defect's axis, or else only where no other was found. A landing is the lowest such one that an atom dropped from that side relaxed into, which can lie within the sheet, or at which the proposed paths stopped at over 2.2 Å from the middle on that side, if the way from there has the same top. A barrier is the path's top over that landing, so it leaves out the energy to get away again afterwards. The binding energy is the free atom's and the empty sheet's, less that of the deepest minimum that counts, which needn't lie on the path. A height is over the sheet's middle plane, as that lies about the atom. The solid metal is bcc Na.", "empty_sheet": {"cell": "Mo27Se50", "unstrained_lattice_constant_A": 3.304, "faces_are_alike": true, "widest_straight_channel_radius_to_the_nuclei_A": 2.0, "cell_moment_muB": {"r²SCAN+rVV10": 0.0, "HSE06+rVV10": 0.0, "rev-vdW-DF2": 0.0, "RPBE": 0.0}, "highest_filled_and_lowest_empty_level_from_the_upper_vacuum_eV": {"r²SCAN+rVV10": [-5.41, -4.77], "HSE06+rVV10": [-5.7, -4.52]}, "about": "This is the lowest form that was found from starts near the plain cut. One whose atoms have hopped to other sites could be lower.", "largest_move_as_the_opening_relaxed_A": 1.86}, "free_atom_moment_muB": {"r²SCAN+rVV10": 1.0, "HSE06+rVV10": 1.0, "rev-vdW-DF2": 1.0, "RPBE": 1.0}, "energies": {"barrier_from_above_eV": {"r²SCAN+rVV10": 2.06, "HSE06+rVV10": 1.59, "rev-vdW-DF2": 2.24, "RPBE": 2.26}, "binding_energy_eV": {"r²SCAN+rVV10": 2.72, "HSE06+rVV10": 2.54, "rev-vdW-DF2": 2.48, "RPBE": 2.12}, "top_over_the_free_atom_eV": {"r²SCAN+rVV10": -0.66, "HSE06+rVV10": -0.95, "rev-vdW-DF2": -0.24, "RPBE": 0.14}, "deepest_minimum_over_the_solid_metal_eV": {"r²SCAN+rVV10": -1.59}, "top_over_the_solid_metal_eV": {"r²SCAN+rVV10": 0.47}, "deepest_minimum_over_an_adatom_on_the_perfect_sheet_eV": {"r²SCAN+rVV10": -1.53, "HSE06+rVV10": -1.38, "rev-vdW-DF2": -1.61, "RPBE": -1.57}, "top_over_an_adatom_on_the_perfect_sheet_eV": {"r²SCAN+rVV10": 0.52, "HSE06+rVV10": 0.21, "rev-vdW-DF2": 0.63, "RPBE": 0.69}}, "agreement": {"barrier_from_above": "The 4 functionals span 0.67 eV (33% of r²SCAN+rVV10's value), and agree on the sign.", "binding_energy": "The 4 functionals span 0.60 eV (22% of r²SCAN+rVV10's value), and agree on the sign.", "top_over_the_free_atom": "The 4 functionals span 1.09 eV (165% of r²SCAN+rVV10's value), and differ in sign."}, "rates": {"about": "log₁₀ of the passages a second of an atom at the upper landing, by Arrhenius's law with an assumed, and not calculated, attempt frequency of 10¹³ per second. It leaves out getting away on the far side, and the atom's leaving by easier ways.", "at_100_C": {"r²SCAN+rVV10": -14.8, "HSE06+rVV10": -8.5, "rev-vdW-DF2": -17.3, "RPBE": -17.5, "spread_in_decades": 9.0}, "at_400_C": {"r²SCAN+rVV10": -2.4, "HSE06+rVV10": 1.1, "rev-vdW-DF2": -3.8, "RPBE": -3.9, "spread_in_decades": 5.0}}, "landing_from_above": {"height_A": 3.03, "nearest_neighbours_A": {"Se": [2.88, 3.0, 3.07], "Mo": [3.26, 3.37]}, "guest_hirshfeld_moment_muB": 0.0, "guest_bader_charge_e": 0.89, "sheet_bonds_opened": ["Mo–Mo from 2.52 to 3.37 Å", "Mo–Mo from 2.70 to 4.06 Å"], "sheet_bonds_made": ["Mo–Mo from 3.89 to 2.36 Å"], "largest_move_of_a_sheet_atom_A": 1.27, "cell_moment_muB": {"r²SCAN+rVV10": 1.0, "HSE06+rVV10": 1.0, "rev-vdW-DF2": 1.0, "RPBE": 1.0}, "highest_filled_and_lowest_empty_level_from_the_upper_vacuum_eV": {"r²SCAN+rVV10": [-4.99, -4.85], "HSE06+rVV10": [-5.27, -4.8]}}, "top_of_the_path": {"height_A": -0.0, "nearest_neighbours_A": {"Mo": [2.51, 2.63, 2.87, 3.3], "Se": [2.91, 2.91]}, "guest_hirshfeld_moment_muB": 0.05, "guest_bader_charge_e": 0.79, "sheet_bonds_opened": ["Mo–Mo from 2.52 to 3.20 Å", "Mo–Mo from 2.70 to 3.96 Å", "Mo–Mo from 2.35 to 4.65 Å"], "sheet_bonds_made": ["Mo–Mo from 3.77 to 2.52 Å", "Mo–Mo from 3.89 to 2.72 Å", "Mo–Mo from 4.05 to 2.60 Å"], "largest_move_of_a_sheet_atom_A": 1.47, "cell_moment_muB": {"r²SCAN+rVV10": 1.0, "HSE06+rVV10": 3.0, "rev-vdW-DF2": 1.0, "RPBE": 1.0}, "highest_filled_and_lowest_empty_level_from_the_upper_vacuum_eV": {"r²SCAN+rVV10": [-5.34, -5.0], "HSE06+rVV10": [-5.64, -4.86]}, "energy_of_bending_the_sheet_alone_eV": 0.89}, "path": {"about": "From above to below, in r²SCAN+rVV10, without the finer mesh. Energies count from the landing from above, and the images' include the smearing's entropy.", "steps": [{"minimum_eV": 0.0, "height_A": 3.03, "nearest_neighbours_A": {"Se": [2.88, 3.0, 3.07], "Mo": [3.26, 3.37]}}, {"hop": "not climbed, as it looked far lower than the highest"}, {"minimum_eV": 0.18, "height_A": 2.82, "nearest_neighbours_A": {"Se": [2.85, 3.0, 3.02], "Mo": [3.24]}}, {"hop": "climbed", "top_eV": 2.07, "images_height_A": [2.82, 2.31, 1.42, 0.81, -0.0, -0.81, -1.6, -2.15, -2.82], "images_eV": [0.18, 0.32, 1.06, 1.68, 2.07, 1.69, 0.88, 0.41, 0.18], "images_cell_moment_muB": [1.0, 1.0, 1.0, 1.0, 1.0, 1.0, 1.0, 1.0, 1.0]}, {"minimum_eV": 0.18, "height_A": -2.82, "nearest_neighbours_A": {"Se": [2.85, 3.0, 3.02], "Mo": [3.24]}}, {"hop": "not climbed, as it looked far lower than the highest"}, {"minimum_eV": 0.0, "height_A": -3.03, "nearest_neighbours_A": {"Se": [2.88, 3.0, 3.07], "Mo": [3.26, 3.37]}}], "crosses_this_far_from_the_axis_A": 1.7}, "structures": {"about": "Cartesian positions in Å, from r²SCAN+rVV10, of the guest and of 24 of the sheet's atoms about its way.", "cell": [[14.866, 8.583, 0.0], [-14.866, 8.583, 0.0], [0.0, 0.0, 17.0]], "empty": ["Mo 2.14 -0.85 0.00", "Se 3.93 -1.35 1.68", "Se 3.93 -1.35 -1.68", "Se -3.90 1.49 1.64", "Se -3.90 1.49 -1.64", "Mo -0.38 -0.86 0.00", "Mo -2.23 2.57 0.00", "Se -2.41 4.35 1.70", "Se -2.41 4.35 -1.70", "Mo 0.11 2.32 0.00", "Se 0.83 0.56 1.72", "Se 0.83 0.56 -1.72", "Mo -0.78 5.26 0.00", "Se 0.81 4.11 1.64", "Se 0.81 4.11 -1.64", "Mo 4.16 2.47 0.00", "Mo -2.32 -3.28 0.00", "Se -0.70 -4.23 1.68", "Se -0.70 -4.23 -1.68", "Mo 0.88 -3.24 0.00", "Se -5.62 -1.36 1.63", "Mo -3.90 -0.42 0.00", "Se -2.21 -1.35 1.67", "Se -2.21 -1.35 -1.67"], "landing_from_above": ["Na -1.28 1.84 3.03", "Mo 2.79 0.23 0.00", "Se 4.05 -1.23 1.64", "Se 4.04 -1.22 -1.66", "Se -3.92 1.47 1.64", "Se -3.91 1.47 -1.63", "Mo -0.32 -1.05 0.00", "Mo -2.24 2.56 0.00", "Se -2.43 4.36 1.70", "Se -2.42 4.34 -1.70", "Mo 0.14 2.30 0.00", "Se 0.89 0.48 1.72", "Se 0.86 0.50 -1.70", "Mo -0.80 5.25 0.01", "Se 0.77 4.11 1.66", "Se 0.77 4.11 -1.64", "Mo 4.19 2.14 0.00", "Mo -2.41 -3.32 0.01", "Se -0.81 -4.27 1.70", "Se -0.81 -4.27 -1.70", "Mo 0.64 -3.22 0.00", "Se -5.66 -1.37 1.63", "Mo -3.93 -0.43 0.00", "Se -2.21 -1.38 1.66", "Se -2.21 -1.39 -1.65"], "top_of_the_path": ["Na -1.13 1.21 0.00", "Mo 2.81 0.00 0.00", "Se 4.12 -1.30 1.69", "Se 4.12 -1.30 -1.69", "Se -4.19 1.44 1.73", "Se -4.19 1.44 -1.73", "Mo -0.14 -1.23 0.00", "Mo -3.03 2.84 0.00", "Se -2.49 4.46 1.78", "Se -2.49 4.46 -1.78", "Mo 1.57 2.19 0.00", "Se 1.02 0.31 1.73", "Se 1.02 0.31 -1.73", "Mo -0.83 5.09 0.00", "Se 0.90 3.99 1.64", "Se 0.90 3.99 -1.64", "Mo 4.16 2.36 0.00", "Mo -2.39 -3.31 0.00", "Se -0.82 -4.30 1.71", "Se -0.82 -4.30 -1.71", "Mo 0.69 -3.35 0.00", "Se -5.69 -1.37 1.64", "Mo -4.02 -0.39 0.00", "Se -2.16 -1.33 1.61", "Se -2.16 -1.33 -1.61"]}, "run_times": ["relaxation with r²SCAN+rVV10 in our DFT code (3 atoms): 7 s on 8 vCPUs (AMD EPYC).", "starting structures, relaxed by the learned potential PET-MAD-S 1.6 (77 atoms): 75 s on 4 vCPUs (AMD EPYC).", "r²SCAN+rVV10 relaxations in our DFT code, with searches for lower electronic states, 28 runs (77 to 78 atoms): 185 to 2,479 s each on 16 vCPUs (AMD EPYC, Intel Xeon).", "a search for resting places and paths, by the learned potential PET-MAD-S 1.6 (78 atoms): 1,146 s on 8 vCPUs (Intel Xeon).", "r²SCAN+rVV10 climbing elastic band in our DFT code, with a search for lower electronic states at its top, 4 runs (78 atoms): 1,031 to 5,787 s each on 16 vCPUs (AMD EPYC, Intel Xeon).", "single points in our DFT code, with searches for lower electronic states, by r²SCAN+rVV10, rev-vdW-DF2, RPBE, 5 runs (1 to 78 atoms): 30 to 1,852 s each on 16 vCPUs (AMD EPYC, AMD EPYC 9755, Intel Xeon).", "HSE06+rVV10 single point in our DFT code, started from r²SCAN+rVV10's, with searches for lower electronic states, 2 runs (78 atoms): 50 to 153 s each on one H100.", "single points in our DFT code, with searches for lower electronic states, by r²SCAN+rVV10 (77 atoms): 357 s on 16 vCPUs (Intel Xeon).", "HSE06+rVV10 single point in our DFT code, started from r²SCAN+rVV10's, with searches for lower electronic states, 2 runs (1 to 77 atoms): 17 to 102 s each on one H200.", "r²SCAN+rVV10 relaxation of the solid metal in our DFT code (1 atoms): 9 s on 8 vCPUs (AMD EPYC)."]}